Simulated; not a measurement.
{"formula": "Ga2ZrBr6", "space_group": "P2_1/c", "property": "spin–orbit splittings at the band edges", "method": {"name": "r²SCAN with spin–orbit coupling", "program": "dft", "known_error": "In our tests on 11 semiconductors with no atom heavier than tellurium, r²SCAN's split-off energies were typically 5% under the measured ones (in Carrier and Wei, arXiv:cond-mat/0403409), while its gaps are usually too narrow, and its spin splittings have had only one test against measurement (Sakano et al., arXiv:1205.3005)."}, "notes": ["The bands, and so the gap, were made self-consistent with spin–orbit coupling, with no atom moved.", "The crystal has an inversion, which with time reversal keeps every level twofold, so no band's spins are split.", "Coordinates of k are in the reciprocal axes of the conventional cell.", "The remaining notes are on the crystal's structure and ground state.", "The gap of a halide in r²SCAN+rVV10 is typically 25 to 35% too narrow, by our tests."], "caution": "The crystal's structure or ground state is in some doubt; see the notes after the results.", "structure": {"cell": {"a": 7.037, "b": 7.612, "c": 12.06, "beta": 122.66}, "sites": [["Ga", "4e", 0.3115, 0.1081, 0.7814], ["Zr", "2a", 0, 0, 0], ["Br", "4e", 0.1284, 0.0247, 0.2487], ["Br", "4e", 0.23, 0.7067, 0.055], ["Br", "4e", 0.3566, 0.1839, 0.0488]], "relaxed_in": "r²SCAN+rVV10", "starting_structure": "a calculated one from the Alexandria database"}, "values": {"r²SCAN_gap_without_the_coupling_eV": 2.28, "r²SCAN_gap_with_the_coupling_eV": 2.25, "valence_top_at": "zone-boundary point k = (0.5, 0, 0)", "conduction_bottom_at": "Γ", "valence_spin_splitting_meV": 0, "valence_spin_splitting_coefficient_α_eV_Å": 0, "conduction_spin_splitting_meV": 0, "conduction_spin_splitting_coefficient_α_eV_Å": 0}, "ground_state": {"method": "r²SCAN+rVV10", "program": "dft", "energy_above_hull_meV_per_atom": 27, "magnetic_order": "none"}, "notes_on_the_results": {"notes": ["Without the coupling, neither edge is a threefold level that lies clear of the other bands, so no split-off energy is given.", "The remaining notes are on the crystal's structure and ground state.", "Learned potentials relaxed some other structures of this formula and put them higher, and DFT didn't calculate them, so one may still be lower."]}, "run_times": {"this_property": ["r²SCAN single point (18 atoms, 24 k-points): 19 s on 4 vCPUs (Intel Xeon).", "r²SCAN single point (18 atoms, 72 k-points): 12 s on 16 vCPUs (Intel Xeon).", "r²SCAN single point with band energies, 2 runs (18 atoms, 24 k-points): 5 s (bands at 21 k-points) and 16 s (bands at 54 k-points) on 16 vCPUs.", "r²SCAN+SOC single point with band energies (18 atoms, 24 k-points, with a search for the band edges over many further k-points): 40 s on 16 vCPUs (Intel Xeon).", "Together these used 21 vCPU-minutes."]}}